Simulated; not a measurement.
{"formula": "RaCr2(P2O7)2", "space_group": "P-1", "property": "refractive index and optical absorption", "method": {"name": "r²SCAN+U by independent particles, moved to HSE06's gap, without excitons, local fields, phonons or spin–orbit coupling", "program": "dft", "known_error": "We have no test on magnets, and in our tests on 54 other crystals with direct gaps over 1.2 eV, it missed the refractive index measured below the gap by 3% on average."}, "notes": ["In a magnet one shift for all transitions is crude, and those within an ion's own shell, which colour many such crystals, are missing.", "The onsets share the error of HSE06's gap. In our tests on 44 magnetic insulators of 3d metals, HSE06 missed the measured gap, mostly an edge of absorption, by 0.7 eV on average, and was usually too wide.", "The remaining notes are on the crystal's structure and ground state.", "Nearly all the compounds of Ra from which the hull is built are copies of like elements' compounds, so a missing competing phase is likelier than usual.", "In our tests on oxides, the gap in r²SCAN with a U missed measured ones by 0.5 eV on average, and was about as often too wide as too narrow.", "r²SCAN+U can choose the wrong magnetic order, or give one to a crystal that really has none."], "structure": {"cell": {"a": 6.19, "b": 6.234, "c": 7.88, "alpha": 96.83, "beta": 101.27, "gamma": 105.3}, "sites": [["Ra", "1a", 0, 0, 0], ["Cr", "2i", 0.376, 0.6889, 0.2287], ["P", "2i", 0.1814, 0.4636, 0.8051], ["P", "2i", 0.4873, 0.2459, 0.336], ["O", "2i", 0.0675, 0.6764, 0.268], ["O", "2i", 0.2198, 0.6356, 0.9709], ["O", "2i", 0.2544, 0.6077, 0.6591], ["O", "2i", 0.324, 0.3649, 0.2404], ["O", "2i", 0.3269, 0.302, 0.8319], ["O", "2i", 0.4346, 0.0167, 0.2195], ["O", "2i", 0.4727, 0.2359, 0.5222]], "relaxed_in": "r²SCAN+U (U = 1 eV on Cr)", "starting_structure": "a guess, made by putting other elements into another crystal's structure, with its cell estimated from like compounds, by learned potentials and a fit to DFT's volumes"}, "values": {"refractive_index_at_long_wavelengths": 1.67, "electronic_permittivity": 2.79, "refractive_index_at_589_nm": 1.69, "refractive_index_at_589_nm_by_polarisation": {"at 30° from c": 1.67, "at 56° from b": 1.69, "at 36° from b": 1.7}, "birefringence_at_long_wavelengths": 0.031, "birefringence_at_589_nm": 0.033, "abbe_number": 54, "onset_of_direct_absorption_at_1_per_μm_eV": 5.21, "onset_above_band_gap_eV": 0.03, "onset_of_direct_absorption_at_10_per_μm_eV": 6.38, "direct_absorption_at_589_nm_per_μm": 0, "efficiency_of_an_ideal_solar_cell_0.5_μm_thick_by_direct_absorption_percent": 0.0}, "ground_state": {"method": "r²SCAN+U", "program": "dft", "energy_above_hull_meV_per_atom": 0, "magnetic_order": "antiferromagnetic"}, "notes_on_the_results": {"notes": ["Every transition is moved up by 1.59 eV, which makes the least direct gap 5.20 eV, as in HSE06. That is also its band gap, to within 0.02 eV.", "The transition across r²SCAN+U's least direct gap, at Γ, is weak: its Kane energy 2|p|²/m is 0.06 eV, as a mean over polarisations. No transition at that point up to 3.0 eV higher has a mean Kane energy of 1 eV.", "Some polarisation reaches 1 per μm at 5.20 eV, and at 5.37 eV all of them do, a spread of 0.17 eV. The first polarisation lies at 14° from a and the last at 18° from c, 84° apart.", "Up to 12 eV, the mean ε₂, smoothed by 0.1 eV, has peaks of 0.40 at 5.4 eV, 2.0 at 7.6 eV and 1.5 at 9.1 eV."]}, "run_times": {"this_property": ["HSE06 single point with band energies (21 atoms, 18 k-points, bands at 8 k-points, spin-polarised): 1.7 min on 32 vCPUs (Intel Xeon).", "r²SCAN+U single point with independent-particle optics, 2 runs (21 atoms, 140 k-points, spin-polarised): 2.5 min (1 k-point for the optics, 51 empty bands) and 39 min (77 empty bands, k·p interpolation between the k-points) on 16 vCPUs (Intel Xeon).", "Together these used 12 vCPU-hours."]}}